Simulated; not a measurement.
{"material": "V₂H on α-Ga₂O₃(11-20)", "family": "contacts to zinc oxide and gallium oxide", "design": {"semiconductor": "alpha-Ga2O3", "face": "(11-20)", "contact": "V2H"}, "name": "V₂H on α-Ga₂O₃(11-20)", "semiconductor": "alpha-Ga2O3", "semiconductor_face": "(11-20)", "contact": "V2H", "contact_structure": "relaxed from COD 2300580", "contact_space_group": "C2/m", "spin": "none, so any magnetic order is left out", "terminating_element": null, "segregated_element": null, "method": "Periodic cells of alternating semiconductor and contact, each with two interfaces and its own orientation of the contact, which takes the strain. The learned potential PET-MAD chose each cell's endings and arrangement. Our DFT code then relaxed all but the semiconductor's middle in r²SCAN (PAW, 480 eV). A barrier joins r²SCAN's Fermi level to the bulk's HSE06 band edges through the electrostatic potential in that middle, with spin–orbit coupling in the valence edge. It and the interface energy are means of the cell's two interfaces. The interface energy is against the bulk semiconductor and the strained contact, whose strain energy is the learned potential's, at the chemical potentials given, which are in the middle of any range that is left free, and against the pure element for any added atoms. That with no reservoir has each cell at the potentials that favour it least, of those that the two crystals allow. A relaxation has settled once its forces are under 0.12 eV/Å and the next step promises under 0.03 eV, or once they are under 0.35 eV/Å and two steps have gained under 0.03 eV.", "check_against_measurements": {"summary": "This method failed its comparison with measurements on such contacts. Against published electron barriers of 28 contacts on ZnO and β-Ga₂O₃, it was 0.57 eV off (root mean square), and 0.28 eV too low on average. The difference between two contacts was 0.75 eV off, which is worse than the 0.25 eV of predicting none, as it makes barriers vary with the metal far more than measured ones do. Compounds and interface energies are unchecked. That comparison came before the search was made to favour stoichiometric faces, and a rerun of most of its cases was still worse than predicting none. The calculated gaps of ZnO and β-Ga₂O₃ are only 2.50 and 4.19 eV, against a measured 3.35 (as quoted in Allen's thesis, University of Canterbury, 2008) and 4.88 (as quoted by Mock et al., Physical Review B 96, 245205, 2017), so hole barriers are probably too low. So these values are this method's, and aren't known to be a real contact's.", "properties": {}}, "notes": ["every interface is clean and at 0 K; the search lets the outer 3 to 4 Å of each crystal mix, which for a reactive metal can take up most or all of the contact, as that may be only 11 Å thick", "the search is short and can miss the lowest arrangement, and the barriers have no image lowering or band bending", "the k-mesh is shifted to leave out the zone's centre, so states at a band's very edge aren't sampled; a negative barrier means that the Fermi level lies in the band, and its size is rough", "VASP supplied the band edges' small steps from the k-mesh to the true extrema, and the spin–orbit shift", "in choosing the cells, any more or less O than a stoichiometric face has was priced at whichever end of the semiconductor's range of chemical potentials favours it least"], "caution": "Some of these results are doubtful; see the notes after them.", "electron_barrier_eV": -0.21, "hole_barrier_eV": 4.83, "hse06_band_gap_eV": 4.62, "interface_energy_J_per_m2": -2.01, "interface_energy_with_no_reservoir_J_per_m2": 0.18, "values_are": "means over the cells", "cells_without_a_result": 0, "barrier_standard_error_eV": 0.19, "barrier_standard_error_is": "from the 0.27 eV by which such a contact's cells usually scatter", "chemical_potentials_against_the_elements_eV": {"Ga": -2.59, "O": -1.72, "V": -0.13, "H": -0.27}, "cells": [{"contact_face": "(100)", "contact_strains_percent": [1.2, -1.9], "area_angstrom2": 38.7, "formula": "H15Ga32O54V36", "electron_barrier_eV": -0.27, "hole_barrier_eV": 4.89, "interface_energy_J_per_m2": -2.24, "k_mesh": [6, 4, 1], "largest_force_eV_per_angstrom": 0.085, "relaxation_settled": true, "thickest_mixed_layer_angstrom": 0.0, "contact_atoms": 51, "contact_atoms_over_3.6_angstrom_from_the_semiconductors": 27, "structure_from_the_learned_potential": {"lattice_angstrom": [[5.325, 0.0, 0.0], [0.659, 7.264, 0.0], [2.255, -3.399, 33.907]], "species": ["V", "V", "V", "V", "V", "V", "H", "H", "H", "V", "V", "V", "V", "V", "V", "O", "O", "O", "O", "O", "O", "Ga", "Ga", "Ga", "Ga", "O", "O", "O", "O", "O", "O", "Ga", "Ga", "Ga", "Ga", "O", "O", "O", "O", "O", "O", "Ga", "Ga", "Ga", "Ga", "O", "O", "O", "O", "O", "O", "Ga", "Ga", "Ga", "Ga", "O", "O", "O", "O", "O", "O", "Ga", "Ga", "Ga", "Ga", "O", "O", "O", "O", "O", "O", "Ga", "Ga", "Ga", "Ga", "O", "O", "O", "O", "O", "O", "Ga", "Ga", "Ga", "Ga", "O", "O", "O", "O", "O", "O", "Ga", "Ga", "Ga", "Ga", "O", "O", "O", "O", "O", "O", "V", "V", "V", "V", "V", "V", "H", "H", "H", "V", "V", "V", "V", "V", "V", "H", "H", "H", "V", "V", "V", "V", "V", "V", "H", "H", "H", "V", "V", "V", "V", "V", "V", "H", "H", "H"], "cartesian_positions_angstrom": [[0.478, 1.87, -13.748], [2.69, 6.709, -13.742], [4.232, 4.285, -13.741], [5.488, 6.787, -13.583], [3.261, 1.953, -13.576], [1.704, 4.371, -13.574], [5.238, 4.952, -12.454], [2.958, 0.117, -12.413], [1.457, 2.506, -12.412], [3.743, 5.702, -11.499], [4.205, 0.884, -11.494], [5.289, 3.273, -11.489], [1.52, 0.835, -11.462], [1.105, 5.67, -11.398], [2.632, 3.295, -11.387], [3.949, 4.153, -10.316], [2.43, 6.518, -10.283], [5.474, 1.687, -10.233], [1.237, 4.052, -9.978], [2.794, 1.711, -9.942], [5.15, 6.484, -9.697], [1.359, 2.5, -8.788], [4.241, 1.07, -8.762], [4.59, 4.701, -8.686], [1.677, 6.295, -8.615], [4.792, 2.91, -8.009], [0.844, 0.75, -7.938], [3.128, 5.437, -7.76], [0.496, 5.418, -7.319], [2.143, 2.92, -7.091], [3.52, 0.682, -7.065], [4.039, 2.574, -6.249], [1.98, 4.644, -6.23], [4.322, 6.216, -6.217], [1.638, 1.069, -6.205], [3.883, 4.349, -5.524], [2.427, 6.54, -5.521], [5.487, 1.82, -5.284], [2.831, 1.823, -4.776], [1.2, 4.333, -4.541], [5.114, 6.557, -4.539], [1.357, 2.582, -3.738], [4.298, 1.05, -3.738], [4.627, 4.682, -3.738], [1.687, 6.214, -3.738], [0.873, 0.713, -2.982], [4.781, 2.919, -2.982], [3.157, 5.448, -2.76], [5.819, 5.448, -2.225], [3.536, 0.713, -2.003], [2.119, 2.919, -2.003], [4.349, 6.214, -1.246], [1.965, 4.682, -1.246], [1.635, 1.05, -1.246], [4.019, 2.582, -1.246], [3.865, 4.345, -0.489], [2.449, 6.551, -0.489], [5.49, 1.816, -0.267], [2.827, 1.816, 0.267], [1.203, 4.345, 0.489], [5.111, 6.551, 0.489], [1.357, 2.582, 1.246], [4.298, 1.05, 1.246], [4.627, 4.682, 1.246], [1.687, 6.214, 1.246], [0.873, 0.713, 2.003], [4.781, 2.919, 2.003], [3.157, 5.448, 2.225], [0.494, 5.448, 2.76], [3.536, 0.713, 2.982], [2.119, 2.919, 2.982], [4.349, 6.214, 3.738], [1.965, 4.682, 3.738], [1.635, 1.05, 3.738], [4.019, 2.582, 3.738], [3.862, 4.339, 4.539], [2.452, 6.562, 4.541], [5.486, 1.809, 4.776], [2.83, 1.812, 5.284], [1.224, 4.355, 5.52], [5.093, 6.546, 5.525], [1.353, 2.563, 6.204], [4.653, 4.68, 6.217], [1.672, 6.251, 6.23], [4.279, 1.058, 6.249], [4.796, 2.949, 7.063], [0.85, 0.712, 7.089], [3.158, 5.478, 7.318], [0.527, 5.457, 7.76], [2.148, 2.883, 7.936], [3.525, 0.72, 8.008], [1.979, 4.601, 8.618], [4.389, 6.194, 8.688], [4.079, 2.56, 8.761], [1.634, 1.133, 8.785], [3.826, 4.411, 9.696], [0.2, 1.923, 9.938], [2.418, 6.847, 9.976], [2.844, 1.947, 10.233], [1.226, 4.379, 10.287], [5.031, 6.744, 10.319], [0.362, 0.347, 11.386], [2.549, 5.234, 11.402], [1.474, 2.802, 11.466], [4.11, 2.763, 11.49], [3.032, 0.369, 11.492], [5.244, 5.201, 11.507], [1.526, 1.137, 12.431], [5.35, 3.521, 12.436], [3.737, 5.965, 12.459], [1.964, 6.526, 13.576], [5.075, 1.68, 13.578], [3.507, 4.109, 13.586], [4.762, 6.61, 13.744], [0.983, 4.187, 13.746], [2.536, 1.764, 13.75], [3.073, 7.261, 14.756], [4.63, 4.824, 14.765], [0.863, 2.411, 14.757], [2.952, 5.45, 15.763], [4.506, 3.027, 15.767], [0.737, 0.606, 15.763], [5.75, 5.538, 15.945], [1.98, 3.116, 15.946], [3.536, 0.694, 15.944], [1.856, 1.336, 16.951], [4.072, 6.179, 16.949], [5.626, 3.758, 16.95], [2.393, 6.801, 17.965], [3.95, 4.378, 17.965], [0.179, 1.956, 17.966], [5.192, 6.888, 18.146], [1.424, 4.467, 18.143], [2.977, 2.044, 18.147], [1.29, 2.695, 19.138], [2.85, 0.253, 19.146], [5.059, 5.103, 19.146]]}, "structure_relaxed_in_r2scan": {"lattice_angstrom": [[5.325, 0.0, 0.0], [0.659, 7.264, 0.0], [2.28, -3.41, 33.887]], "species": ["V", "V", "V", "V", "V", "V", "H", "H", "H", "V", "V", "V", "V", "V", "V", "O", "O", "O", "O", "O", "O", "Ga", "Ga", "Ga", "Ga", "O", "O", "O", "O", "O", "O", "Ga", "Ga", "Ga", "Ga", "O", "O", "O", "O", "O", "O", "Ga", "Ga", "Ga", "Ga", "O", "O", "O", "O", "O", "O", "Ga", "Ga", "Ga", "Ga", "O", "O", "O", "O", "O", "O", "Ga", "Ga", "Ga", "Ga", "O", "O", "O", "O", "O", "O", "Ga", "Ga", "Ga", "Ga", "O", "O", "O", "O", "O", "O", "Ga", "Ga", "Ga", "Ga", "O", "O", "O", "O", "O", "O", "Ga", "Ga", "Ga", "Ga", "O", "O", "O", "O", "O", "O", "V", "V", "V", "V", "V", "V", "H", "H", "H", "V", "V", "V", "V", "V", "V", "H", "H", "H", "V", "V", "V", "V", "V", "V", "H", "H", "H", "V", "V", "V", "V", "V", "V", "H", "H", "H"], "cartesian_positions_angstrom": [[0.447, 1.89, -13.753], [2.666, 6.73, -13.75], [4.216, 4.308, -13.752], [5.47, 6.819, -13.57], [3.242, 1.983, -13.558], [1.693, 4.397, -13.56], [5.231, 4.943, -12.443], [2.944, 0.11, -12.402], [1.454, 2.514, -12.413], [3.719, 5.702, -11.523], [4.201, 0.901, -11.523], [5.269, 3.289, -11.484], [1.495, 0.85, -11.476], [1.102, 5.687, -11.426], [2.621, 3.299, -11.384], [3.934, 4.178, -10.317], [2.428, 6.53, -10.296], [5.459, 1.69, -10.229], [1.202, 4.075, -9.894], [2.782, 1.715, -9.903], [5.171, 6.484, -9.575], [1.356, 2.488, -8.784], [4.231, 1.056, -8.774], [4.622, 4.699, -8.698], [1.678, 6.278, -8.634], [4.789, 2.904, -7.989], [0.862, 0.734, -7.92], [3.139, 5.431, -7.734], [0.509, 5.408, -7.261], [2.136, 2.907, -7.045], [3.535, 0.692, -7.026], [4.043, 2.572, -6.258], [1.982, 4.644, -6.234], [4.338, 6.208, -6.23], [1.643, 1.063, -6.212], [3.881, 4.339, -5.489], [2.445, 6.546, -5.481], [5.489, 1.818, -5.251], [2.83, 1.818, -4.738], [1.207, 4.34, -4.508], [5.113, 6.549, -4.511], [1.357, 2.582, -3.738], [4.298, 1.05, -3.738], [4.627, 4.682, -3.738], [1.687, 6.214, -3.738], [0.873, 0.713, -2.982], [4.781, 2.919, -2.982], [3.157, 5.448, -2.76], [5.819, 5.448, -2.225], [3.536, 0.713, -2.003], [2.119, 2.919, -2.003], [4.349, 6.214, -1.246], [1.965, 4.682, -1.246], [1.635, 1.05, -1.246], [4.019, 2.582, -1.246], [3.865, 4.345, -0.489], [2.449, 6.551, -0.489], [5.49, 1.816, -0.267], [2.827, 1.816, 0.267], [1.203, 4.345, 0.489], [5.111, 6.551, 0.489], [1.357, 2.582, 1.246], [4.298, 1.05, 1.246], [4.627, 4.682, 1.246], [1.687, 6.214, 1.246], [0.873, 0.713, 2.003], [4.781, 2.919, 2.003], [3.157, 5.448, 2.225], [0.494, 5.448, 2.76], [3.536, 0.713, 2.982], [2.119, 2.919, 2.982], [4.349, 6.214, 3.738], [1.965, 4.682, 3.738], [1.635, 1.05, 3.738], [4.019, 2.582, 3.738], [3.864, 4.347, 4.511], [2.445, 6.556, 4.509], [5.487, 1.814, 4.738], [2.828, 1.814, 5.252], [1.207, 4.351, 5.482], [5.097, 6.557, 5.49], [1.35, 2.57, 6.212], [4.639, 4.689, 6.231], [1.67, 6.252, 6.235], [4.275, 1.06, 6.259], [4.783, 2.942, 7.026], [0.858, 0.726, 7.046], [3.144, 5.489, 7.263], [0.514, 5.466, 7.736], [2.131, 2.899, 7.92], [3.53, 0.73, 7.99], [1.975, 4.619, 8.636], [4.356, 6.199, 8.7], [4.088, 2.577, 8.774], [1.638, 1.147, 8.785], [3.807, 4.413, 9.577], [0.212, 1.92, 9.904], [2.452, 6.824, 9.896], [2.86, 1.946, 10.23], [1.226, 4.37, 10.298], [5.044, 6.722, 10.319], [0.373, 0.337, 11.386], [2.551, 5.213, 11.428], [1.498, 2.786, 11.478], [4.116, 2.738, 11.523], [3.05, 0.349, 11.486], [5.26, 5.199, 11.526], [1.536, 1.122, 12.419], [5.374, 3.525, 12.407], [3.747, 5.959, 12.445], [1.96, 6.505, 13.563], [5.077, 1.655, 13.56], [3.509, 4.083, 13.573], [4.762, 6.594, 13.755], [0.988, 4.172, 13.754], [2.547, 1.749, 13.756], [3.075, 7.237, 14.74], [4.632, 4.793, 14.756], [0.856, 2.399, 14.743], [2.945, 5.435, 15.746], [4.498, 3.014, 15.754], [0.73, 0.592, 15.749], [5.751, 5.528, 15.928], [1.978, 3.102, 15.934], [3.536, 0.682, 15.93], [1.858, 1.326, 16.947], [4.072, 6.171, 16.943], [5.627, 3.748, 16.945], [2.396, 6.811, 17.96], [3.954, 4.391, 17.956], [0.18, 1.965, 17.962], [5.202, 6.902, 18.141], [1.434, 4.48, 18.136], [2.986, 2.059, 18.144], [1.296, 2.709, 19.133], [2.854, 0.262, 19.149], [5.072, 5.1, 19.147]]}}, {"contact_face": "(001)", "contact_strains_percent": [1.3, -1.9], "area_angstrom2": 38.7, "formula": "H19Ga32O53V48", "electron_barrier_eV": -0.15, "hole_barrier_eV": 4.78, "interface_energy_J_per_m2": -1.78, "rough_electron_barriers_at_the_semiconductors_upper_and_lower_faces_from_the_field_in_its_middle_eV": [-0.02, -0.29], "k_mesh": [6, 4, 1], "largest_force_eV_per_angstrom": 0.06, "relaxation_settled": true, "thickest_mixed_layer_angstrom": 0.0, "contact_atoms": 67, "contact_atoms_over_3.6_angstrom_from_the_semiconductors": 48, "structure_from_the_learned_potential": {"lattice_angstrom": [[5.325, 0.0, 0.0], [0.659, 7.264, 0.0], [2.231, -3.585, 38.253]], "species": ["H", "H", "H", "H", "H", "H", "V", "V", "V", "V", "V", "V", "V", "V", "V", "V", "V", "V", "O", "O", "O", "O", "O", "O", "Ga", "Ga", "Ga", "Ga", "O", "O", "O", "O", "O", "O", "Ga", "Ga", "Ga", "Ga", "O", "O", "O", "O", "O", "O", "Ga", "Ga", "Ga", "Ga", "O", "O", "O", "O", "O", "O", "Ga", "Ga", "Ga", "Ga", "O", "O", "O", "O", "O", "O", "Ga", "Ga", "Ga", "Ga", "O", "O", "O", "O", "O", "O", "Ga", "Ga", "Ga", "Ga", "O", "O", "O", "O", "O", "O", "Ga", "Ga", "Ga", "Ga", "O", "O", "O", "O", "O", "O", "Ga", "Ga", "Ga", "Ga", "O", "O", "O", "O", "O", "V", "V", "V", "V", "V", "V", "H", "V", "V", "V", "V", "V", "V", "H", "H", "H", "H", "H", "V", "V", "V", "V", "V", "V", "H", "V", "V", "V", "V", "V", "V", "H", "H", "H", "H", "H", "H", "V", "V", "V", "V", "V", "V", "V", "V", "V", "V", "V", "V"], "cartesian_positions_angstrom": [[4.934, 1.338, -14.744], [1.822, 6.161, -14.736], [3.366, 3.766, -14.736], [4.492, 6.191, -14.746], [2.278, 1.328, -14.731], [0.726, 3.752, -14.736], [2.937, 6.876, -13.559], [0.73, 2.036, -13.558], [4.49, 4.459, -13.555], [5.604, 6.87, -13.52], [3.384, 2.039, -13.516], [1.827, 4.453, -13.518], [4.201, 0.893, -11.528], [3.798, 5.732, -11.481], [5.319, 3.291, -11.478], [1.56, 0.853, -11.457], [1.101, 5.664, -11.433], [2.63, 3.289, -11.412], [3.95, 4.152, -10.314], [2.422, 6.514, -10.29], [5.47, 1.675, -10.22], [1.252, 4.045, -9.994], [2.798, 1.709, -9.944], [5.149, 6.468, -9.677], [1.356, 2.496, -8.79], [4.243, 1.065, -8.764], [4.576, 4.7, -8.679], [1.672, 6.294, -8.623], [4.793, 2.911, -8.007], [0.847, 0.747, -7.936], [3.117, 5.436, -7.755], [0.493, 5.413, -7.317], [2.142, 2.919, -7.091], [3.521, 0.683, -7.066], [4.039, 2.574, -6.248], [1.977, 4.644, -6.23], [4.322, 6.217, -6.216], [1.637, 1.068, -6.204], [3.883, 4.349, -5.523], [2.429, 6.542, -5.516], [5.487, 1.82, -5.281], [2.83, 1.821, -4.777], [1.2, 4.334, -4.54], [5.114, 6.557, -4.538], [1.357, 2.582, -3.738], [4.298, 1.05, -3.738], [4.627, 4.682, -3.738], [1.687, 6.214, -3.738], [0.873, 0.713, -2.982], [4.781, 2.919, -2.982], [3.157, 5.448, -2.76], [5.819, 5.448, -2.225], [3.536, 0.713, -2.003], [2.119, 2.919, -2.003], [4.349, 6.214, -1.246], [1.965, 4.682, -1.246], [1.635, 1.05, -1.246], [4.019, 2.582, -1.246], [3.865, 4.345, -0.489], [2.449, 6.551, -0.489], [5.49, 1.816, -0.267], [2.827, 1.816, 0.267], [1.203, 4.345, 0.489], [5.111, 6.551, 0.489], [1.357, 2.582, 1.246], [4.298, 1.05, 1.246], [4.627, 4.682, 1.246], [1.687, 6.214, 1.246], [0.873, 0.713, 2.003], [4.781, 2.919, 2.003], [3.157, 5.448, 2.225], [0.494, 5.448, 2.76], [3.536, 0.713, 2.982], [2.119, 2.919, 2.982], [4.349, 6.214, 3.738], [1.965, 4.682, 3.738], [1.635, 1.05, 3.738], [4.019, 2.582, 3.738], [3.863, 4.335, 4.525], [2.46, 6.556, 4.551], [5.496, 1.822, 4.763], [2.836, 1.822, 5.279], [1.218, 4.356, 5.509], [5.119, 6.534, 5.508], [4.315, 1.039, 6.191], [1.369, 2.594, 6.202], [4.624, 4.697, 6.217], [1.717, 6.17, 6.283], [4.808, 2.949, 7.04], [0.855, 0.686, 7.05], [3.174, 5.421, 7.309], [5.795, 5.428, 7.794], [3.515, 0.769, 7.922], [2.092, 2.939, 7.983], [4.267, 6.257, 8.6], [3.974, 2.606, 8.667], [1.626, 1.112, 8.708], [1.472, 4.43, 9.027], [2.567, 6.798, 9.862], [4.075, 4.239, 9.901], [0.293, 1.88, 9.919], [2.929, 1.867, 10.166], [5.13, 6.684, 10.189], [2.669, 5.062, 11.224], [0.472, 0.316, 11.303], [5.279, 5.086, 11.314], [4.277, 2.717, 11.374], [1.591, 2.69, 11.369], [3.122, 0.265, 11.386], [1.308, 5.937, 12.005], [3.478, 3.936, 13.398], [5.041, 1.497, 13.416], [0.815, 3.918, 13.442], [2.374, 1.501, 13.447], [4.578, 6.346, 13.456], [2.008, 6.396, 13.555], [4.146, 4.336, 14.972], [0.356, 1.961, 14.976], [1.464, 4.353, 15.007], [3.025, 1.951, 15.002], [5.25, 6.766, 15.01], [2.789, 5.173, 15.765], [3.227, 0.352, 15.769], [4.323, 2.764, 15.811], [5.429, 5.183, 15.808], [0.551, 0.372, 15.76], [1.662, 2.767, 15.809], [2.538, 6.752, 16.405], [4.699, 6.413, 17.939], [5.136, 1.576, 17.917], [0.913, 3.991, 17.93], [2.005, 6.405, 17.999], [2.481, 1.594, 17.934], [3.579, 3.997, 17.92], [5.836, 7.141, 19.106], [0.936, 2.314, 19.102], [2.046, 4.746, 19.1], [3.167, 7.153, 19.104], [3.616, 2.312, 19.098], [4.706, 4.716, 19.116], [3.182, 5.442, 20.297], [3.631, 0.606, 20.289], [4.741, 3.026, 20.287], [0.515, 5.443, 20.298], [0.967, 0.609, 20.297], [2.077, 3.025, 20.285], [5.131, 6.691, 22.367], [0.255, 1.847, 22.361], [1.362, 4.269, 22.364], [2.467, 6.691, 22.368], [2.917, 1.849, 22.361], [4.024, 4.27, 22.363]]}, "structure_relaxed_in_r2scan": {"lattice_angstrom": [[5.325, 0.0, 0.0], [0.659, 7.264, 0.0], [2.337, -3.564, 38.17]], "species": ["H", "H", "H", "H", "H", "H", "V", "V", "V", "V", "V", "V", "V", "V", "V", "V", "V", "V", "O", "O", "O", "O", "O", "O", "Ga", "Ga", "Ga", "Ga", "O", "O", "O", "O", "O", "O", "Ga", "Ga", "Ga", "Ga", "O", "O", "O", "O", "O", "O", "Ga", "Ga", "Ga", "Ga", "O", "O", "O", "O", "O", "O", "Ga", "Ga", "Ga", "Ga", "O", "O", "O", "O", "O", "O", "Ga", "Ga", "Ga", "Ga", "O", "O", "O", "O", "O", "O", "Ga", "Ga", "Ga", "Ga", "O", "O", "O", "O", "O", "O", "Ga", "Ga", "Ga", "Ga", "O", "O", "O", "O", "O", "O", "Ga", "Ga", "Ga", "Ga", "O", "O", "O", "O", "O", "V", "V", "V", "V", "V", "V", "H", "V", "V", "V", "V", "V", "V", "H", "H", "H", "H", "H", "V", "V", "V", "V", "V", "V", "H", "V", "V", "V", "V", "V", "V", "H", "H", "H", "H", "H", "H", "V", "V", "V", "V", "V", "V", "V", "V", "V", "V", "V", "V"], "cartesian_positions_angstrom": [[4.92, 1.36, -14.682], [1.839, 6.148, -14.68], [3.365, 3.813, -14.7], [4.487, 6.21, -14.703], [2.264, 1.366, -14.684], [0.714, 3.776, -14.678], [2.945, 6.936, -13.538], [0.738, 2.095, -13.532], [4.504, 4.514, -13.533], [5.615, 6.937, -13.523], [3.401, 2.096, -13.508], [1.847, 4.515, -13.516], [4.199, 0.942, -11.56], [3.791, 5.757, -11.47], [5.308, 3.334, -11.445], [1.544, 0.892, -11.45], [1.111, 5.706, -11.461], [2.624, 3.322, -11.406], [3.922, 4.187, -10.298], [2.42, 6.546, -10.289], [5.449, 1.693, -10.208], [1.198, 4.104, -9.841], [2.779, 1.736, -9.892], [5.149, 6.481, -9.561], [1.348, 2.485, -8.779], [4.226, 1.049, -8.78], [4.621, 4.689, -8.684], [1.667, 6.259, -8.642], [4.784, 2.9, -7.969], [0.859, 0.721, -7.912], [3.133, 5.427, -7.716], [0.503, 5.406, -7.244], [2.131, 2.9, -7.03], [3.532, 0.691, -7.019], [4.038, 2.567, -6.254], [1.98, 4.642, -6.233], [4.334, 6.207, -6.23], [1.637, 1.058, -6.215], [3.876, 4.335, -5.478], [2.445, 6.546, -5.47], [5.487, 1.814, -5.241], [2.828, 1.814, -4.729], [1.207, 4.34, -4.502], [5.111, 6.547, -4.505], [1.357, 2.582, -3.738], [4.298, 1.05, -3.738], [4.627, 4.682, -3.738], [1.687, 6.214, -3.738], [0.873, 0.713, -2.982], [4.781, 2.919, -2.982], [3.157, 5.448, -2.76], [5.819, 5.448, -2.225], [3.536, 0.713, -2.003], [2.119, 2.919, -2.003], [4.349, 6.214, -1.246], [1.965, 4.682, -1.246], [1.635, 1.05, -1.246], [4.019, 2.582, -1.246], [3.865, 4.345, -0.489], [2.449, 6.551, -0.489], [5.49, 1.816, -0.267], [2.827, 1.816, 0.267], [1.203, 4.345, 0.489], [5.111, 6.551, 0.489], [1.357, 2.582, 1.246], [4.298, 1.05, 1.246], [4.627, 4.682, 1.246], [1.687, 6.214, 1.246], [0.873, 0.713, 2.003], [4.781, 2.919, 2.003], [3.157, 5.448, 2.225], [0.494, 5.448, 2.76], [3.536, 0.713, 2.982], [2.119, 2.919, 2.982], [4.349, 6.214, 3.738], [1.965, 4.682, 3.738], [1.635, 1.05, 3.738], [4.019, 2.582, 3.738], [3.859, 4.336, 4.494], [2.444, 6.544, 4.514], [5.484, 1.817, 4.729], [2.816, 1.816, 5.243], [1.19, 4.333, 5.472], [5.109, 6.536, 5.466], [4.286, 1.029, 6.211], [1.348, 2.58, 6.222], [4.593, 4.674, 6.234], [1.672, 6.152, 6.286], [4.749, 2.915, 7.023], [0.824, 0.676, 7.013], [3.142, 5.421, 7.236], [5.732, 5.401, 7.75], [3.469, 0.738, 7.9], [2.042, 2.914, 7.968], [4.167, 6.225, 8.603], [3.929, 2.545, 8.708], [1.556, 1.083, 8.725], [1.38, 4.403, 9.061], [2.466, 6.727, 9.787], [3.968, 4.169, 9.884], [0.162, 1.813, 9.866], [2.81, 1.797, 10.154], [5.008, 6.596, 10.192], [2.549, 4.978, 11.27], [0.338, 0.228, 11.315], [5.142, 4.998, 11.343], [4.142, 2.62, 11.397], [1.453, 2.605, 11.379], [2.981, 0.181, 11.373], [1.168, 5.851, 12.043], [3.338, 3.857, 13.413], [4.903, 1.416, 13.41], [0.674, 3.819, 13.44], [2.24, 1.425, 13.429], [4.445, 6.264, 13.454], [1.9, 6.32, 13.576], [4.439, 4.463, 14.662], [0.586, 2.167, 14.648], [1.718, 4.621, 14.614], [3.242, 2.111, 14.698], [5.603, 6.768, 14.682], [2.897, 5.184, 15.785], [3.305, 0.391, 15.695], [4.425, 2.82, 15.779], [5.538, 5.235, 15.807], [0.61, 0.447, 15.764], [1.769, 2.817, 15.789], [2.621, 6.797, 16.347], [4.791, 6.473, 17.882], [5.233, 1.637, 17.866], [1.023, 4.047, 17.879], [2.103, 6.459, 17.944], [2.576, 1.636, 17.859], [3.69, 4.048, 17.88], [5.923, 7.195, 19.06], [1.065, 2.354, 19.032], [2.145, 4.782, 19.068], [3.279, 7.226, 19.03], [3.706, 2.362, 19.04], [4.809, 4.797, 19.058], [3.292, 5.503, 20.237], [3.742, 0.668, 20.234], [4.841, 3.085, 20.228], [0.626, 5.502, 20.242], [1.078, 0.666, 20.233], [2.181, 3.084, 20.228], [5.24, 6.761, 22.306], [0.361, 1.919, 22.292], [1.474, 4.345, 22.294], [2.576, 6.768, 22.3], [3.024, 1.929, 22.297], [4.132, 4.346, 22.29]]}}], "notes_on_the_results": {"notes": ["in cells 1 and 2 the two interfaces together hold much more O than the semiconductor's formula gives, as the search could add and remove atoms; a real contact with less O to draw on could have another barrier", "at electron barriers under 0.27 eV the Fermi level is inside r²SCAN's own conduction band, whose electrons may hold the barrier up", "a negative interface energy may mean that the two crystals gain by reacting, or may come from where a free chemical potential was put in its range. The barrier is that of the arrangements found, and another search could give a different one", "the search could add or remove atoms at the chemical potentials given, as if from a reservoir, and the interface energy includes what that gained; had the two crystals been their only source, with pure elements left over, the same cells would give 0.18 J/m², or less if those elements reacted in turn"]}, "run_times": ["structure search with the learned potential PET-MAD, 2 runs (137 to 152 atoms): 597 to 621 s each on 16 vCPUs (Intel Xeon).", "r²SCAN relaxation in our DFT code, 2 runs (137 to 152 atoms): 200 to 316 s each on 16 vCPUs (AMD EPYC, Intel Xeon).", "r²SCAN single point in our DFT code (137 atoms): 571 s on 16 vCPUs (AMD EPYC).", "r²SCAN single point in our DFT code (152 atoms): 152 s on 16 vCPUs (AMD EPYC)."]}